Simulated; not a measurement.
{"formula": "La4NSeS2", "space_group": "P2/m", "property": "plasma frequency and Fermi velocity", "method": {"name": "r²SCAN", "program": "The DFT code and BoltzTraP2 26.3.1", "known_error": "In our tests on 28 metals, its plasma frequencies missed the measured ones by 13% in the median and were mostly too high, most of all in the magnets Fe and FeSn, at 1.7 and 2.6 times the measured."}, "notes": ["BoltzTraP2 interpolated the bands from 2124 irreducible k-points. The sums over the Fermi surface are at 300 K, without spin–orbit coupling. The plasma frequency is Drude's, unscreened. All electrons are taken to have one mean free path λ, which isn't calculated. Correlations that make electrons heavier are left out."], "structure": {"cell": {"a": 7.087, "b": 4.059, "c": 7.231, "beta": 108.92}, "sites": [["La", "2m", 0.2399, 0, 0.7782], ["La", "2n", 0.2232, 0.5, 0.215], ["N", "1a", 0, 0, 0], ["Se", "1f", 0, 0.5, 0.5], ["S", "1e", 0.5, 0.5, 0], ["S", "1g", 0.5, 0, 0.5]], "relaxed_in": "r²SCAN", "starting_structure": "a calculated one from the Alexandria database"}, "values": {"plasma_frequency_eV": 2.99, "rms_fermi_velocity_1e5_m_per_s": 4.25, "resistivity_times_mean_free_path_1e-16_ohm_m2": 25.4, "lowest_plasma_frequency_eV": 2.63, "highest_plasma_frequency_eV": 3.29, "resistivity_times_mean_free_path_along_best_axis_1e-16_ohm_m2": 21.8, "resistivity_times_mean_free_path_along_worst_axis_1e-16_ohm_m2": 30.4}, "ground_state": {"method": "r²SCAN", "program": "dft", "energy_above_hull_meV_per_atom": 68, "magnetic_order": "none"}, "notes_on_the_results": {"notes": ["The plasma frequency is 3.29 eV at 5° from the normal to the bc plane, 3.00 along b and 2.63 at 5° from c, with a root mean square of 2.99. On their own k-mesh, these sums have 0.47 states per eV and atom at the Fermi level.", "The resistivity times λ is 21.8 × 10⁻¹⁶ Ω m² at 6° from the normal to the bc plane, 25.3 along b and 30.4 at 6° from c, with a harmonic mean of 25.4."]}, "run_times": {"this_property": ["r²SCAN single point with band energies, 7 runs (8 atoms, 240 k-points): from 10 s (bands at 113 k-points) to 32 s (bands at 2,124 k-points) on 16 vCPUs (AMD EPYC), summing to 2.0 min.", "BoltzTraP2, band interpolation and Boltzmann transport, 4 runs (8 atoms, 4 bands): from 3 s (288 irreducible k-points) to 18 s (2,124 irreducible k-points) on 4 vCPUs (AMD EPYC), summing to 29 s.", "Together these used 34 vCPU-minutes."]}}